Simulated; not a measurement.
{"formula": "Ni2Pt8Zn", "space_group": "C2/m", "property": "orbital make-up of the electronic states", "method": {"name": "r²SCAN, with Löwdin's projections of the states", "program": "our DFT code", "known_error": "In our tests on 61 crystals, our DFT code and VASP agreed within 0.05 eV on a centre and 1 point on a share nine times in ten, but another choice of orbitals often changes a share by 10 to 60% of itself, and typically moves a centre by 0.1 eV, or by 0.3 for an early metal's d and 0.7 for a metal's p."}, "notes": ["Our DFT code projects the states on free atoms' orbitals, made orthogonal by Löwdin's method, and our own script averages over energy, so counts and shares are approximate.", "A shell's centre is the mean energy of the middle 80% of its filled states, over all its element's atoms, and its marks are the means around their 10% and 90% points. Its count includes its share of the bonds, so a formally empty shell has one too.", "In our tests against measurement (in arXiv:1505.05245 and arXiv:2007.11150), r²SCAN put the d states of Zn and Cd 1.6 to 3.2 eV too high.", "Energies are from the Fermi level, and states are counted down to −12 eV, or −17 for Zn 3d. A shell may have gaps between its marks, so its centre is a mean and needn't be a level. Weight in a distant band can pull a mark far out, and the centre too.", "Densities of states are of both spins, and are converged to about 5%, except beside narrow peaks and in dips. Those at the Fermi level are averaged over about 0.1 eV, so beside a steep edge they take in its tail.", "The rest of the states lies in shells that aren't named, such as most elements' outer s, or in no orbital, as between the atoms. Most metals' empty p shells aren't projected on, so their neighbours' counts and shares take in part of that weight.", "These states are calculated without spin–orbit coupling, which would split Pt 5d.", "The remaining notes are on the crystal's structure and ground state.", "r²SCAN can give a metal moments that are too large, or that the real one lacks, and can choose the wrong order."], "values": {"filled_shells": {"Ni 3d": {"electrons_per_atom": 8.7, "centre_eV": -2.22, "lower_mark_eV": -4.4, "upper_mark_eV": -0.7}, "Pt 5d": {"electrons_per_atom": 9.0, "centre_eV": -3.49, "lower_mark_eV": -6.1, "upper_mark_eV": -0.9}, "Zn 3d": {"electrons_per_atom": 10.0, "centre_eV": -7.3, "lower_mark_eV": -7.6, "upper_mark_eV": -5.9}}, "states_at_the_fermi_level_per_eV_per_atom": 0.83, "mean_states_per_eV_per_atom_in_ranges_from_the_fermi_level": {"−1.5 to 0 eV": 1.24, "−0.3 to 0 eV": 0.85, "0 to 0.3 eV": 0.79, "0 to 1.5 eV": 0.54}, "shares_at_the_fermi_level_percent": {"Pt 5d": 71, "Ni 3d": 21, "the rest": 8}, "states_at_the_fermi_level_per_eV_per_atom_of_its_element": {"Ni 3d": 0.94, "Pt 5d": 0.81, "Zn 3d": 0.011}}, "structure": {"cell": {"a": 13.877, "b": 3.886, "c": 6.126, "beta": 106.1}, "sites": [["Ni", "4i", 0.2739, 0, 0.3617], ["Pt", "4i", 0.0976, 0, 0.4571], ["Pt", "4i", 0.1809, 0, 0.9217], ["Pt", "4i", 0.3575, 0, 0.8013], ["Pt", "4i", 0.4537, 0, 0.2713], ["Zn", "2a", 0, 0, 0]], "relaxed_in": "r²SCAN", "starting_structure": "a calculated one from the Alexandria database"}, "ground_state": {"method": "r²SCAN", "program": "our DFT code", "energy_above_hull_meV_per_atom": 30, "magnetic_order": "ferromagnetic"}, "notes_on_the_results": {"notes": ["Within 1.5 eV of the Fermi level the density of states, per eV and atom and averaged over about 0.1 eV, is highest (1.60) at −1.40 eV. Within 1.5 eV of the Fermi level it is lowest (0.30) at +1.20 eV."]}, "run_times": {"this_property": ["Our DFT code, r²SCAN single point with density of states (11 atoms, 600 k-points, 3,564-point k-mesh for the density of states, spin-polarised): 2.7 min on 16 vCPUs (AMD EPYC)."]}}